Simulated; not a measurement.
{"formula": "Y3Al5O12", "space_group": "Ia-3d", "property": "point defect", "of": {"defect": "Y on Al's site", "site": ["Al", "16a", 0, 0, 0]}, "method": {"name": "HSE06 supercell at one k-point, with the atoms relaxed from where r²SCAN left them after a search in PBEsol, and corrected for its size, with r²SCAN's changes of energy in a larger supercell of 160 atoms", "program": "VASP 6.6.1, with our DFT code for the band gap and the permittivities, and pydefect 0.10.1 for the correction", "known_error": "This sort of defect wasn't checked systematically, but donors' levels deeper than 0.1 eV were 0.3 eV from measured ones on average, and anion vacancies' 0.5 eV; those tests had no larger supercell and no relaxation in the hybrid."}, "notes": ["An electron that might trap itself beside it wasn't sought. An element's sites are numbered in the order in which the structure lists them.", "The remaining notes are on the crystal's structure and ground state.", "The gap in r²SCAN is typically 20 to 30% too narrow, by our tests."], "caution": "Some of these results are doubtful; see the notes after them.", "values": {"stable_charges": null, "transition_levels": null}, "structure": {"cell": {"a": 12.01}, "sites": [["Y", "24c", 0.125, 0, 0.25], ["Al", "16a", 0, 0, 0], ["Al", "24d", 0.375, 0, 0.25], ["O", "96h", 0.0307, 0.0504, 0.6489]], "relaxed_in": "r²SCAN", "starting_structure": "a measured one from the Crystallography Open Database"}, "ground_state": {"method": "r²SCAN", "program": "our DFT code", "energy_above_hull_meV_per_atom": 0, "magnetic_order": "none"}, "notes_on_the_results": {"notes": ["Charges from +2 to −2 were calculated, in a supercell of 80 atoms whose images lie 10.4 Å apart. There, at one mean-value k-point, away from Γ, VASP relaxed 34 defect structures with PBEsol, and then, with r²SCAN, the best at each charge that the defect held. A relaxation stops, often at its first step in the second functional, once it is predicted to gain under 4 meV more in the first or 8 meV in the second, and that gain is counted. One that runs out of steps may have up to 50 meV left. The size correction (after Kumagai and Oba) uses a static permittivity of 11.1. Each of two sites of Al had its own search through the charges. The numbers here are for the site Al1, on which the defect costs least in r²SCAN, to within 0.1 eV, in mid-gap.", "VASP then relaxed the perfect cell and three of the defect's structures in HSE06, on the same lattice. The perfect cell's atoms moved by up to 0.01 Å, which gained 0.02 eV, and the defect's structures were given the same moves beforehand. The valence-band top is the perfect cell's highest level, moved by r²SCAN's step from its k-point to the true top. The gap of 6.31 eV is HSE06's by our DFT code on r²SCAN's structure, plus the 0.05 eV by which relaxing widened it at the cell's k-point.", "With r²SCAN, VASP also relaxed the states that are stable or nearly so in a larger supercell, of 160 atoms whose images lie 12.0 Å apart, and corrected them likewise. That changed their energies by +0.01 eV at +1 and −0.06 eV at 0. HSE06 wasn't run in that cell, and its energies at those charges are given the same changes.", "Its levels in HSE06 aren't settled, since the study in r²SCAN, with self-interaction taken out, traps a hole on it, and the hybrid binds it less than that study does, and by under 0.6 eV if at all, starting from a structure from that study.", "Counting from the valence-band top, the study from r²SCAN's energies, in HSE06's gap of 6.26 eV on r²SCAN's structure, has (+1/0) at 0.76 eV. That study's energy at a charge of +1 isn't plain r²SCAN's, whose self-interaction tends to spread a carrier. The trapped hole's energy is taken from its orbital, as calculated in the same structure without that carrier. Not all of that study's levels are settled.", "These further numbers aren't settled. By HSE06's own states, at +2, +1 and 0, (+1/0) lies 0.19 eV above the valence-band top."]}, "run_times": {"this_property": ["Our DFT code, r²SCAN single point (80 atoms, 3×3×3 k-mesh): 9 s on 16 vCPUs (AMD EPYC).", "Our DFT code, HSE06 single point with band energies (80 atoms, 2×2×2 k-mesh, bands at 1 k-point): 2.5 min on 32 vCPUs (AMD EPYC).", "Our DFT code, r²SCAN single point with band energies (80 atoms, 3×3×3 k-mesh, bands at 4 k-points): 14 s on 16 vCPUs (AMD EPYC).", "Our DFT code, r²SCAN DFPT Γ-point phonons, permittivity and Born charges with their ground state (80 atoms, 3×3×3 k-mesh, further k-points of its own for the field's response): 4.8 min on 16 vCPUs (AMD EPYC).", "pydefect, finite-size charge corrections, 41 runs: 2 to 5 s each on 4 vCPUs, summing to 96 s.", "Its runs, timed or not, include those on the perfect crystal, and the semilocal search for the defect's structures."]}}